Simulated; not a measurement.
{"formula": "TiPtSi", "space_group": "P2_1/m", "property": "Bader charges", "method": {"name": "r²SCAN, with Bader's analysis of the density", "program": "our DFT code", "known_error": "In our tests on over 100 crystals, our DFT code's and VASP's mean charges of an element differed by 0.01 e in the median, and by about 0.3 e at most, in perchlorates, where our DFT code's match a calculation with all the electrons."}, "notes": ["Sites are numbered by element in the order of the structure's list, and are given only where an element's atoms differ by 0.05 e or more.", "A Bader charge is not an oxidation state: in a salt it's usually smaller, and in an alloy it also counts how the atoms share the space.", "Our own script averages the atoms' charges, and gives any maximum of the density on a bond between two like atoms of a non-metal or metalloid to those atoms.", "Electrons between the atoms, as in an electride, count as an atom's unless the density has a maximum there.", "The values leave out spin–orbit coupling."], "caution": "The crystal's structure or ground state is in some doubt; see the notes after the results.", "structure": {"cell": {"a": 6.405, "b": 3.79, "c": 10.968, "beta": 90.36}, "sites": [["Ti", "2e", 0.0203, 0.25, 0.2106], ["Ti", "2e", 0.5304, 0.25, 0.1167], ["Ti", "2e", 0.6502, 0.25, 0.4214], ["Pt", "2e", 0.0156, 0.25, 0.5939], ["Pt", "2e", 0.1493, 0.25, 0.958], ["Pt", "2e", 0.6321, 0.25, 0.7078], ["Si", "2e", 0.2466, 0.25, 0.417], ["Si", "2e", 0.2705, 0.25, 0.7515], ["Si", "2e", 0.7557, 0.25, 0.915]], "relaxed_in": "r²SCAN", "starting_structure": "a calculated one from the Alexandria database"}, "values": {"mean_charges_e": {"Ti": 1.47, "Pt": -1.69, "Si": 0.22}, "charges_of_unlike_sites_e": {"Pt1": -1.52, "Pt2": -1.71, "Pt3": -1.83, "Si1": 0.22, "Si2": 0.26, "Si3": 0.17}, "mean_basin_volumes_Å3": {"Ti": 10.1, "Pt": 21.1, "Si": 13.2}}, "ground_state": {"method": "r²SCAN", "program": "our DFT code", "energy_above_hull_meV_per_atom": 16, "magnetic_order": "none"}, "notes_on_the_results": {"notes": ["The remaining notes are on the crystal's structure and ground state.", "The crystal lies 16 meV per atom above another structure of this formula, one from the Materials Project in space group Pnma."]}, "run_times": {"this_property": ["Our DFT code, r²SCAN single point with Bader charges (18 atoms, 336 k-points): 46 s on 16 vCPUs (Intel Xeon)."]}}